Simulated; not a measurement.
{"formula": "LiTa3O8", "space_group": "C2/c", "property": "pair of antisites", "of": {"defect": "Li and Ta on each other's sites", "charge": 0}, "method": {"name": "r²SCAN supercell, relaxed in a fixed cell", "program": "dft", "known_error": "It wasn't checked against measurement; in seven tests a larger cell changed it by up to 0.34 eV, and may change it by more where the two atoms aren't neighbours or leave their sites."}, "notes": ["Two nearby atoms of unlike elements, from among Li and Ta, were exchanged in a supercell of 96 atoms that repeats every 10.1 Å, and all atoms were relaxed in the fixed cell.", "Only the neutral defect was calculated, though in a crystal with a gap a charged one may cost less.", "An element's sites are numbered in the order in which the structure lists them.", "The values leave out spin–orbit coupling.", "The remaining notes are on the crystal's structure and ground state.", "In a wide-gap oxide of Ti, V, Nb, Ta, Mo or W, the gap in r²SCAN is typically 0 to 15% below the measured edge of absorption, by our tests."], "caution": "The crystal's structure or ground state is in some doubt; see the notes after the results.", "values": {"energy_to_exchange_two_nearby_atoms_eV": 2.02}, "structure": {"cell": {"a": 9.429, "b": 11.564, "c": 5.044, "beta": 90.94}, "sites": [["Li", "4e", 0, 0.1572, 0.25], ["Ta", "4e", 0, 0.6692, 0.25], ["Ta", "8f", 0.2406, 0.0868, 0.7463], ["O", "8f", 0.1167, 0.197, 0.6048], ["O", "8f", 0.1165, 0.3219, 0.0754], ["O", "8f", 0.1325, 0.4366, 0.5818], ["O", "8f", 0.1461, 0.0491, 0.064]], "relaxed_in": "r²SCAN", "starting_structure": "a calculated one from the Materials Project"}, "ground_state": {"method": "r²SCAN", "program": "dft", "energy_above_hull_meV_per_atom": 0, "magnetic_order": "none"}, "notes_on_the_results": {"notes": ["The cheapest pair is Li–Ta1 (3.22 Å), whose exchange takes 2.02 eV.", "The mean distance to the atoms that were nearest to each site goes from 2.11 to 2.02 Å with Ta on Li's site and from 1.99 to 2.16 Å with Li on Ta1's site. The distances that shorten by 0.4 Å or more, to under 3.6 Å, are 1 O–Ta from 2.38 to 1.89 Å and 1 Li–Li from 3.22 to 2.82 Å.", "The crystal's gap in r²SCAN is 3.93 eV, and the swap leaves no level deep in it, and no free electrons or holes. Its filled levels lie up to about 0.2 eV above the valence band.", "A learned potential (PET-OMat) gave DFT its first guesses, and found no other low minimum by pushing the atoms around this pair, leaving aside any in which it goes back. Also relaxed: Li–Ta2 (3.53 Å), 0.10 eV higher; Li–Ta2 (3.45 Å), 0.11 eV higher; Li–Ta2 (3.62 Å), 0.23 eV higher; Li–Ta2 (3.84 Å), 0.47 eV higher.", "The remaining notes are on the crystal's structure and ground state.", "Learned potentials relaxed some other structures of this formula and put them higher, and DFT didn't calculate them, so one may still be lower."]}, "run_times": {"this_property": ["The learned potential PET-OMat, relaxations of a supercell with an antisite pair (96 atoms, 5 defect positions): 83 s on 16 vCPUs (AMD EPYC).", "r²SCAN relaxation in a fixed cell, 6 runs (96 atoms, 6 k-points): from 3.5 min to 5.8 min (both of those: 8 steps) on 16 vCPUs, summing to 29 min.", "r²SCAN single point, 14 runs: from 12 s (24 atoms, 64 k-points) to 2.7 min (96 atoms, 6 k-points, spin-polarised) on 16 vCPUs, summing to 20 min.", "r²SCAN single point (24 atoms, 24 k-points): 6 s on 4 vCPUs (AMD EPYC).", "Together these used 14 vCPU-hours.", "Its runs, timed or not, include those on the perfect crystal."]}}